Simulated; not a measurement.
{"formula": "BaAgIrF6", "space_group": "P312", "property": "electric field gradients and quadrupole couplings", "method": {"name": "r²SCAN", "program": "dft", "known_error": "These runs use's own PAW data, which differ from the ground state's."}, "notes": ["The gradients are for atoms at rest. Vzz is the tensor's principal value of largest size. A coupling is the size of eQVzz/h, for the isotope's tabulated quadrupole moment Q (Stone, IAEA, INDC(NDS)-0833, 2021).", "Spin–orbit coupling is left out, which can move the gradients at and beside Ir. In our tests it moved some heavy elements' by next to nothing, and Bi's in Bi₂Se₃ by over half.", "The remaining notes are on the crystal's structure and ground state.", "r²SCAN puts Cu's and Ag's filled d levels too high, so such a compound's gap is typically 1 to 2 eV too narrow, and can close.", "With spin–orbit coupling a gap in r²SCAN is usually too narrow, so it needn't be nearer the real one than the gap without."], "structure": {"cell": {"a": 5.931, "c": 5.243}, "sites": [["Ag", "1a", 0, 0, 0], ["Ba", "1d", "1/3", "2/3", 0.5], ["Ir", "1e", "2/3", "1/3", 0], ["F", "6l", 0.3855, 0.0511, 0.785]], "relaxed_in": "r²SCAN", "starting_structure": "a calculated one from the Alexandria database"}, "values": {"sites": {"Ag": {"Vzz_1e21_V_per_m2": 5.23, "asymmetry": 0.0}, "Ba": {"Vzz_1e21_V_per_m2": -0.127, "asymmetry": 0.0, "isotope": "137Ba", "quadrupole_coupling_size_MHz": 0.722, "highest_NQR_line_MHz": 0.361}, "Ir": {"Vzz_1e21_V_per_m2": -2.06, "asymmetry": 0.0, "Vzz_axis": "along c", "isotope": "191Ir", "quadrupole_coupling_size_MHz": 40.6, "highest_NQR_line_MHz": 20.3}, "F": {"Vzz_1e21_V_per_m2": 13.6, "asymmetry": 0.31}}}, "ground_state": {"method": "r²SCAN", "program": "dft", "energy_above_hull_meV_per_atom": 99, "magnetic_order": "none"}, "notes_on_the_results": {"notes": ["By Löwdin's projections in the DFT code, Ir's d orbitals hold 7.15 electrons, and dxy + dx²−y² − (dxz + dyz)/2 − dz² is −0.06, with z along the axis of Vzz. These counts move charge from anions to cations, so they compare only between sites with like neighbours, and to about 0.03 electron. A positive imbalance makes Vzz more positive, but uneven p orbitals, which aren't counted, often outweigh it.", "The gradient at Ir is less sure than the known error says."]}, "run_times": {"this_property": ["r²SCAN single point with electric field gradients (9 atoms, 7×7×7 k-mesh): 12 s on 4 vCPUs (Intel Xeon).", "r²SCAN single point (9 atoms, 7×7×7 k-mesh): 15 s on 4 vCPUs (AMD EPYC).", "Together these used 1.8 vCPU-minutes."]}}